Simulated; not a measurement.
{"formula": "Rb4SrNp3O12", "space_group": "Im-3m", "property": "Mössbauer parameters", "of": {"nucleus": "237Np"}, "method": {"name": "r²SCAN", "program": "dft", "known_error": "In our tests its isomer shifts missed 6 measured ones by 6 mm/s on average, of a range of 92."}, "notes": ["The parameters are for atoms at rest. They are calculated with harder PAW data than usual. Velocities are for the γ ray of 59.54 keV. They are calculated without the U, on the structure and in the magnetic order that r²SCAN+U gave. The coupling is eQVzz, for the ground level's tabulated quadrupole moment Q of +3886 mb (Stone, IAEA, INDC(NDS)-0833, 2021).", "The isomer shift is against NpAl₂, from the density at the nucleus by a straight line that is fitted to the measured shifts of 6 sites. So few sites, of which only one is in a metal, make the known error itself unsure. The one of Np(VI) was missed by 16 mm/s when it was left out of the fit. We haven't compared this nucleus's calculated couplings with measured ones.", "Spin–orbit coupling is left out, which can move the gradients at and beside Np. In our tests it moved some heavy elements' by next to nothing, and Bi's in Bi₂Se₃ by over half.", "The gradients are those of the magnetic state, whose order, uneven filling of the orbitals or slight distortion can give a site a gradient or an asymmetry that the structure's symmetry forbids.", "The line was fitted to shifts from −57 to +35 mm/s, so one outside that range may be further off.", "The remaining notes are on the crystal's structure and ground state.", "The ground state's moments on neptunium are the spins alone, without the orbital moments that spin–orbit coupling brings. The real moments on neptunium, and their order, may be quite different, or they may vanish.", "With spin–orbit coupling a gap in r²SCAN+U is usually too narrow, so it needn't be nearer the real one than the gap without.", "r²SCAN+U can choose the wrong magnetic order, or give one to a crystal that really has none."], "caution": "The crystal's structure or ground state is in some doubt; see the notes after the results.", "values": {"sites": {"Np": {"isomer_shift_mm_per_s": -58, "quadrupole_coupling_mm_per_s": null}}}, "structure": {"cell": {"a": 8.713}, "sites": [["Rb", "8c", 0.25, 0.25, 0.25], ["Sr", "2a", 0, 0, 0], ["Np", "6b", 0, 0.5, 0.5], ["O", "12d", 0.25, 0, 0.5], ["O", "12e", 0.2812, 0, 0]], "relaxed_in": "r²SCAN+U (U = 1 eV on Np)", "starting_structure": "a calculated one from the Alexandria database"}, "ground_state": {"method": "r²SCAN+U", "program": "dft", "energy_above_hull_meV_per_atom": 0, "magnetic_order": "antiferromagnetic"}, "notes_on_the_results": {"notes": ["At Np the calculation gives a quadrupole coupling eQVzz of +88.45 mm/s, from Vzz = +45.2 along ⟨100⟩ (towards a neighbouring O) and η = 0, with Vzz in 10²¹ V/m².", "No quadrupole coupling is given as a value, since the f shell may be partly filled, and this calculation can't be relied on for which of its orbitals are filled.", "No hyperfine field is given, since at Np it usually comes mostly from the 5f electrons' orbital moment, which needs spin–orbit coupling.", "The remaining notes are on the crystal's structure and ground state.", "The electrons with a U may settle in several states, and this is the lowest that a search found in this cell.", "The ground state's band edges weren't searched for again with spin–orbit coupling, so its gap with that may be too wide."]}, "run_times": {"this_property": ["r²SCAN single point (40 atoms, 3×3×3 k-mesh, spin-polarised): 56 s on 4 vCPUs (AMD EPYC).", "r²SCAN single point (40 atoms, 54 k-points, spin-polarised): 52 s on 16 vCPUs (Intel Xeon).", "r²SCAN single point with electric field gradients (40 atoms, 54 k-points, spin-polarised, 800 eV cutoff): 47 s on 16 vCPUs (AMD EPYC).", "Together these used 30 vCPU-minutes."]}}